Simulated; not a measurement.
{"formula": "Rb3Sb2Br9", "space_group": "P-3m1", "property": "relaxed structure and ground state", "method": {"name": "r²SCAN", "program": "dft", "spin_orbit_shift_from": {"band gap": "r²SCAN+SOC", "formation energy": "r²SCAN+SOC"}, "in_general": "The crystal is relaxed with density functional theory in a plane-wave PAW code, using r²SCAN, a meta-GGA functional, with spin. DFT starts from a learned potential's guess (PET-MAD or PET-OMat) where that lies near the starting structure, and from the starting structure too where the guess goes far. A few collinear magnetic orders are tried wherever a moment survives, and the relaxation keeps the starting symmetry unless such an order lowers it. All this is at 0 K, for perfectly ordered crystals, without zero-point energy, spin–orbit coupling, a Hubbard U or long-range dispersion forces."}, "values": {"volume_Å3_per_atom": 37.16, "density_g_per_cm3": 3.89, "formation_energy_eV_per_atom": -1.287, "cohesive_energy_eV_per_atom": 2.67, "band_gap_eV": 2.08, "least_direct_gap_eV": 2.08, "formation_energy_with_spin_orbit_eV_per_atom": -1.28, "band_gap_with_spin_orbit_eV": 1.92, "magnetic_order": "none"}, "structure": {"cell": {"a": 7.869, "c": 9.703}, "sites": [["Rb", "1a", 0, 0, 0], ["Rb", "2d", "1/3", "2/3", 0.3326], ["Sb", "2d", "1/3", "2/3", 0.8095], ["Br", "3e", 0.5, 0, 0], ["Br", "6i", 0.169, 0.831, 0.6604]], "relaxed_in": "r²SCAN", "starting_structure": "a calculated one from the Materials Project", "before_relaxation": {"space_group": "P-3m1", "cell": {"a": 7.853, "c": 9.705}, "sites": [["Rb", "1a", 0, 0, 0], ["Rb", "2d", "1/3", "2/3", 0.3326], ["Sb", "2d", "1/3", "2/3", 0.8093], ["Br", "3e", 0.5, 0, 0], ["Br", "6i", 0.1687, 0.8313, 0.6597]]}}, "notes_on_the_results": {"notes": ["Relaxed Rb₃Sb₂Br₉: space group P-3m1, 14 atoms in the primitive cell, 37.16 Å³ per atom, 3.89 g/cm³", "Neighbours: Rb1 has 12 Br (6 at 3.93 and 6 at 4.02 Å) [RbBr₁₂ cuboctahedron]. Rb2 has 12 Br (3 at 3.89, 6 at 3.94 and 3 at 3.95 Å) [RbBr₁₂ cuboctahedron]. Sb has 6 Br (3 at 2.67 and 3 at 2.93 Å) [SbBr₆ octahedron, angles 84 to 93°]. Br1 has 2 Sb at 2.93 Å (180° apart) and 4 Rb (2 at 3.93 and 2 at 3.95 Å). Br2 has 1 Sb at 2.67 Å and 4 Rb (1 at 3.89, 2 at 3.94 and 1 at 4.02 Å).", "Formation energy: −1.287 eV per atom, from bcc Rb (space group Im-3m), rhombohedral Sb (space group R-3m) and solid Br₂ (space group Cmce).", "Magnetism: no moments survive from a start with parallel spins.", "Band gap (r²SCAN): 2.08 eV, direct, at Γ.", "Band gap in r²SCAN, with spin–orbit coupling: 1.92 eV, against 2.08 eV without it. With it the least direct gap is 1.96 eV.", "In r²SCAN the coupling raises the formation energy by 0.007 eV per atom, to −1.280."]}, "run_times": {"this_calculation": ["r²SCAN single point, 2 runs (14 atoms, 18 k-points): 18 s and 45 s (spin-polarised) on 4 vCPUs (Intel Xeon).", "r²SCAN relaxation (14 atoms, 18 k-points, 6 steps): 40 s on 4 vCPUs (Intel Xeon).", "r²SCAN relaxation (14 atoms, 100 k-points, 2 steps): 6 s on 16 vCPUs (AMD EPYC).", "r²SCAN single point with band energies (14 atoms, 18 k-points, bands at 44 k-points): 5 s on 16 vCPUs (AMD EPYC).", "r²SCAN single point with band energies, 2 runs (14 atoms, 18 k-points): 28 s (bands at 12 k-points) and 35 s (bands at 21 k-points) on 4 vCPUs (Intel Xeon).", "r²SCAN+SOC single point with band energies, 2 runs (14 atoms, 18 k-points): 7 s (bands at 9 k-points) and 37 s (with a search for the band edges over many further k-points) on 16 vCPUs.", "Together these used 26 vCPU-minutes."]}}